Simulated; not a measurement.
{"formula": "ScAg8", "space_group": "I4/mmm", "property": "Bader charges", "method": {"name": "r²SCAN, with Bader's analysis of the density", "program": "our DFT code", "known_error": "In our tests on over 100 crystals, our DFT code's and VASP's mean charges of an element differed by 0.01 e in the median, and by about 0.3 e at most, in perchlorates, where our DFT code's match a calculation with all the electrons."}, "notes": ["Sites are numbered by element in the order of the structure's list, and are given only where an element's atoms differ by 0.05 e or more.", "A Bader charge is not an oxidation state: in a salt it's usually smaller, and in an alloy it also counts how the atoms share the space.", "Our own script averages the atoms' charges, and gives any maximum of the density on a bond between two like atoms of a non-metal or metalloid to those atoms.", "Electrons between the atoms, as in an electride, count as an atom's unless the density has a maximum there."], "values": {"mean_charges_e": {"Sc": 1.63, "Ag": -0.2}, "charges_of_unlike_sites_e": {"Ag1": -0.27, "Ag2": -0.13}, "mean_basin_volumes_Å3": {"Sc": 11.2, "Ag": 18.5}}, "structure": {"cell": {"a": 8.754, "c": 4.161}, "sites": [["Sc", "2a", 0, 0, 0], ["Ag", "8h", 0.3324, 0.3324, 0], ["Ag", "8i", 0.3341, 0, 0]], "relaxed_in": "r²SCAN", "starting_structure": "a calculated one from the Alexandria database"}, "ground_state": {"method": "r²SCAN", "program": "our DFT code", "energy_above_hull_meV_per_atom": 56, "magnetic_order": "none"}, "run_times": {"this_property": ["Our DFT code, r²SCAN single point with Bader charges (9 atoms, 648 k-points): 18 s on 4 vCPUs (AMD EPYC)."]}}